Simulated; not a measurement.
{"step": "As–H + H on an anion → bare As + H₂, in a cell of charge +1, on a path that also includes another move of the atoms", "site": "a dangling bond on As, backed by two Ga and one Al", "place": "1.0 Å into the GaAs from interface 2, the lower As-terminated (001) face of GaAs under Al₂O₃", "stack": "Al₂O₃ on As-terminated GaAs(001)", "model": "The clean cell has 242 atoms and is 11.3 × 11.3 Å in the plane. It repeats 19 Å of GaAs and 12 Å of amorphous Al₂O₃, with no vacuum. The cell is a periodic stack of 19 Å of GaAs(001), at its own r²SCAN lattice in the plane, and 12 Å of amorphous Al₂O₃, of about 3.1 g/cm³. The channel's two faces have 12 As–Al and 4 As–H bonds, and 4 As–As between their own atoms. The film has just enough oxygen to close every shell. The learned potentials NEP89 and PET-MAD melted the film and cooled it over about 110 ps, with restraints that kept the faces' chosen bonds, the layers and a small dipole, and kept it from crystallising. It was chosen from several such quenches for a clean gap and a weak field in the channel, in r²SCAN. r²SCAN made and undid 24 defects in it, to let it settle, and relaxed its atoms and its period. A real interface has many local structures, and this is only one model. Its faces' As was allowed to bond to the film's metal but not to O, which sets a large dipole. Eight As atoms there are threefold. In HSE06 the film's bands, and probably its defects' levels with them, lie 1.0 eV lower against the channel than on a cation-terminated (001) face, and the barrier for electrons is 0.4 eV in place of 1.4. Measured barriers are nearer the latter.", "method": "Plane-wave PAW DFT in our DFT code, with waves that fade out about a cutoff of 510 eV and end at 561, the one k-point (¼, ¼, ¼) and 0.01 eV of Gaussian smearing. A model of springs sketched routes for this step, with its possible partners and the sides from which they meet. PET-MAD and another learned potential followed those, and proposed 4 routes. The meta-GGA r²SCAN took a single point at each one's top, and relaxed the ends of each, with all atoms free in a fixed lattice. It ran a climbing-image nudged elastic band of five inner images on 1 of them. The screened hybrid HSE06 then relaxed that route's ends and band again. The values in the double range-separated hybrid HISS are single points on HSE06's structures. A charge's periodic images are removed by this study's own solution of Komsa and Pasquarello's model for layered dielectrics. A band edge is the bulk's in the same functional, lined up by the potential in its layer. Every functional's start, top and end were solved with a search for lower electronic states. This is one step at one site of one model, and another mechanism can be lower. The energies have no vibrations, tunnelling or temperature.", "known_errors": "Against 10 measured activation energies of H₂'s reaction with dangling bonds and of the H's loss, with zero-point terms, HSE06 was 0.35 eV off on average (16% of their size). That missed our marks, but beat predicting no change between like cases. The others' mean misses were: HISS 0.36 eV (17%), r²SCAN 0.39 eV (18%). At the Si and Ge of a channel, its barriers counted from H₂ in the gas were on average 0.33 eV too low (21%), and its energies to free an H atom 0.48 eV too high (18%). Some of the measured barriers count from H₂ dissolved in the oxide, which could move that first error by 0.1 eV (6%) either way. Those are all in Si, SiGe, SiC or SiO₂, and no other material's, passivant's or step's energy was checked. This stack's HSE06 barrier for holes from GaAs into amorphous Al₂O₃, as a mean over its interfaces, is 1.01 eV (36%) over the median of 3 laboratories' measurements, which span 0.7 eV. This stack's HSE06 barrier for electrons from the valence edge of GaAs into amorphous Al₂O₃, as a mean over its interfaces, is 1.87 eV (54%) under the median of 2 laboratories' measurements. In 162 cases drawn at random, a wider search from another seed found a top over 0.1 eV lower in r²SCAN for 11, by up to 1.05 eV (65% of its barrier). In 124 cases, VASP's r²SCAN barrier on the same structures differed by 0.01 eV on average (0.9%).", "notes": ["In HSE06 and r²SCAN the step between the relaxed ends differs from its name, as As3–As6 also forms.", "In HSE06 and r²SCAN the program warned that an end may lie above its minimum, which would make the barrier from it too low.", "In HSE06 the path passes a well of at least 1.43 eV, so it is more than one step, and only one of its tops was climbed.", "In HSE06 the path dips at least 1.43 eV under its start on that side of the top, so the barrier from that dip is higher.", "In r²SCAN the path passes a well of at least 1.01 eV, so it is more than one step, and only one of its tops was climbed.", "In r²SCAN the path dips at least 1.01 eV under its start on that side of the top, so the barrier from that dip is higher.", "In r²SCAN another route's start, with the reactants placed otherwise, lies 0.45 eV under this one's, so the barrier from there is that much higher.", "In r²SCAN the top is lower with more unpaired spins than the path had, and has that state's energy, without a relaxation of its own."], "conventions": "The reaction energy is the end's less the start's. Each is this route's own local minimum, with the reactants or the products side by side, and their lowest form can lie well under it. Atoms keep their numbers in the clean stack, but for added ones and the site's own H, which follow those, and z runs across the layers. Each near atom is given in one periodic image, so a bond may cross the cell's edge. An IAO charge is an atom's charge in our DFT code's intrinsic atomic orbitals. This thin cell's gap is wider than the bulk's, so it can hold a carrier on atoms that it would leave in a thick layer.", "bonds_in_HSE06": {"broken": ["As3–H243", "O215–H244"], "formed": ["As3–As6", "O148–Al214", "Al180–O194", "Al180–O215", "O215–Al223", "H243–H244"]}, "reaction_energy_eV": {"HSE06": -1.77, "HISS": -1.76, "r²SCAN": -1.72}, "paths": {"HSE06": {"distance_along_it_angstrom": [0.0, 2.11, 3.85, 5.83, 7.87, 10.15, 12.47], "uncorrected_energy_eV": [0.0, -0.31, -1.43, -0.04, -0.3, 0.4, -1.74], "lengths_angstrom": {"As3–As6": [5.12, 4.51, 4.25, 5.64, 4.37, 3.97, 2.49], "As3–H243": [1.55, 1.54, 1.53, 2.6, 2.93, 3.1, 2.74], "O148–Al214": [2.57, 2.06, 2.25, 2.23, 2.2, 2.3, 2.24], "Al180–O194": [2.9, 1.97, 1.97, 2.05, 2.02, 2.03, 1.97], "Al180–O215": [2.62, 2.15, 2.01, 2.04, 2.01, 2.02, 1.97], "O215–Al223": [3.16, 2.81, 2.18, 2.16, 2.16, 2.08, 2.02], "O215–H244": [0.97, 1.57, 2.97, 2.39, 2.76, 2.83, 2.73], "H243–H244": [2.05, 2.02, 1.57, 0.75, 0.75, 0.75, 0.76]}}, "r²SCAN": {"distance_along_it_angstrom": [0.0, 2.26, 3.97, 5.69, 7.47, 9.67, 12.1], "uncorrected_energy_eV": [0.0, -1.01, -0.23, -0.14, -0.31, 0.22, -1.69], "lengths_angstrom": {"As3–As6": [5.12, 4.63, 4.4, 5.58, 4.39, 4.27, 2.51], "As3–H243": [1.54, 1.54, 1.93, 2.92, 2.94, 3.16, 2.77], "O148–Al214": [2.5, 2.07, 2.18, 2.19, 2.16, 2.21, 2.19], "Al180–O194": [2.91, 1.96, 1.99, 2.06, 2.03, 2.04, 1.98], "Al180–O215": [2.65, 2.08, 2.02, 2.05, 2.02, 2.03, 1.98], "O215–Al223": [3.17, 2.67, 2.17, 2.16, 2.16, 2.1, 2.03], "O215–H244": [0.97, 1.96, 2.73, 2.58, 2.7, 2.79, 2.75], "H243–H244": [2.07, 2.06, 1.0, 0.75, 0.75, 0.75, 0.76]}}}, "hydrogen's_vibrations_in_r²SCAN": {"moving_atoms_with_all_others_held": ["H243", "H244"], "harmonic_modes_per_cm": {"start": [403, 556, 608, 953, 2019, 3522], "top": [200, 331, 390, 427, 527, 4252], "end": [307, 440, 534, 644, 773, 4042]}, "note": "The top's unstable mode needs atoms that are held here, so it isn't among these, and the top's zero-point term keeps a mode too many.", "zero_point_energy_to_add_eV": {"barrier": {"H": -0.12, "D": -0.085}, "reverse_barrier": {"H": -0.038, "D": -0.027}, "reaction_energy": {"H": -0.082, "D": -0.058}}}, "electrons_in_HSE06": {"gap of GaAs, eV": 1.25, "start": {"iao_charges": {"H243": -0.05, "H244": 0.42, "As3": -0.13, "O215": -0.77}}, "top": {"iao_charges": {"H243": 0.01, "H244": -0.01, "As3": -0.07, "O215": -0.89}, "localised orbitals over the valence edge of GaAs": [{"eV": 0.33, "spin": "both", "filling": 0.0, "largest_shares": {"As3": 0.37, "As20": 0.1, "As6": 0.09, "Ga31": 0.07}}]}, "end": {"iao_charges": {"H243": 0.03, "H244": 0.03, "As3": -0.1, "O215": -0.89}}}, "ends_in_HSE06": {"start": [{"atom": "H243", "bonds_angstrom": {"As3": 1.546}}, {"atom": "H244", "bonds_angstrom": {"O215": 0.97}}, {"atom": "As3", "bonds_angstrom": {"H243": 1.546, "Ga11": 2.446, "Ga12": 2.466}, "bond_angles_degrees": [91.8, 98.0, 103.9]}, {"atom": "O215", "bonds_angstrom": {"H244": 0.97, "Al117": 1.787, "Al184": 1.981}, "bond_angles_degrees": [106.4, 113.6, 140.0]}], "end": [{"atom": "H243", "bonds_angstrom": {"H244": 0.762}}, {"atom": "H244", "bonds_angstrom": {"H243": 0.762}}, {"atom": "As3", "bonds_angstrom": {"As6": 2.489, "Ga11": 2.494, "Ga12": 2.513}, "bond_angles_degrees": [99.6, 102.8, 107.3]}, {"atom": "O215", "bonds_angstrom": {"Al117": 1.766, "Al184": 1.872, "Al180": 1.971, "Al223": 2.015}, "bond_angles_degrees": [92.8, 95.3, 95.5, 95.9, 96.0, 163.5]}]}, "near_atoms_in_HSE06_angstrom": {"start": {"H244": [0.4, -0.84, -0.6], "H243": [2.11, -1.36, 0.4], "O150": [-0.56, 1.53, -2.06], "As7": [-2.46, -0.07, 1.02], "O215": [0.46, -1.22, -1.49], "Al211": [-1.2, 2.61, -0.7], "Al117": [-1.12, -1.47, -2.27], "O208": [2.39, 0.47, -1.99], "Ga11": [1.39, 0.68, 2.59], "Al173": [1.15, 1.58, -2.58], "Ga16": [-1.5, -2.07, 2.24], "As6": [-0.51, -4.01, 1.05], "O233": [-2.52, -0.39, -2.21], "Al184": [2.4, -1.41, -1.88], "As3": [3.04, -0.33, 1.09], "O202": [-1.35, -3.14, -1.75], "Al185": [-3.83, -0.51, -0.92], "Al180": [0.43, -3.81, -1.13], "O196": [2.18, -3.21, -1.55], "O146": [-0.83, -1.52, -4.0], "O125": [4.22, -1.3, -1.67], "Al221": [4.3, 0.57, -1.87], "Al223": [0.88, -2.12, -4.49], "O181": [2.39, -1.52, -3.74], "Ga12": [4.09, -2.09, 2.47], "O194": [0.66, -3.72, -4.03], "Al214": [2.86, -4.81, -2.11], "O148": [5.27, -3.92, -2.26]}, "top, those over 0.1 Å from the start": {"H244": [0.0, 0.0, 0.0], "H243": [0.49, -0.57, 0.06], "O215": [0.63, -1.64, -2.22], "Ga11": [1.47, 0.69, 2.72], "Ga16": [-1.4, -1.98, 2.13], "As6": [0.44, -3.11, 0.85], "Al184": [2.47, -1.46, -2.03], "As3": [3.26, -0.38, 1.45], "Al180": [0.61, -3.6, -1.72], "O196": [2.47, -3.25, -1.66], "O146": [-1.0, -1.58, -4.12], "Al223": [0.85, -2.05, -4.25], "O181": [2.55, -1.54, -3.86], "Ga12": [3.92, -2.41, 2.46], "O194": [0.68, -3.72, -3.75], "Al214": [3.08, -4.83, -2.13]}, "end, those over 0.1 Å from the start": {"H244": [-0.85, -0.45, -0.28], "H243": [-0.16, -0.71, -0.5], "As7": [-2.65, -0.07, 1.12], "O215": [0.68, -1.63, -2.22], "Al211": [-1.12, 2.66, -0.76], "Ga11": [1.26, 0.52, 2.48], "Ga16": [-1.54, -1.98, 2.28], "As6": [0.38, -3.08, 0.92], "Al184": [2.5, -1.38, -1.85], "As3": [2.09, -1.27, 0.96], "Al180": [0.66, -3.55, -1.78], "O196": [2.51, -3.22, -1.63], "O146": [-0.97, -1.51, -4.06], "O125": [4.33, -1.19, -1.54], "Al221": [4.38, 0.61, -1.93], "Al223": [0.91, -1.97, -4.19], "O181": [2.6, -1.49, -3.76], "Ga12": [3.91, -2.24, 2.4], "O194": [0.72, -3.66, -3.75], "Al214": [3.13, -4.78, -2.13]}}, "in_a_second_code_eV": {"about": "r²SCAN single points on the same structures, over the start and uncorrected.", "VASP 6.6.1": {"top": 0.18, "end": -1.74}, "our DFT code": {"top": 0.22, "end": -1.69}}, "run_times": ["r²SCAN relaxation in our DFT code (242 atoms): 146 s on 16 vCPUs (AMD EPYC).", "r²SCAN single point with a search for lower states in our DFT code, 6 runs (241 to 243 atoms): 100 to 1,067 s each on 32 vCPUs (AMD EPYC, AMD EPYC 9755, Intel Xeon).", "searches for saddles and their ends with a learned potential, and not DFT (243 atoms): 92 s on one shared H100.", "r²SCAN single point in our DFT code, 4 runs (243 atoms): 89 to 165 s each on 16 vCPUs (AMD EPYC, Intel Xeon, Intel Xeon 6975P-C).", "r²SCAN relaxation of a reaction's end in our DFT code, 11 runs (241 to 243 atoms): 149 to 847 s each on 16 vCPUs (AMD EPYC, AMD EPYC 9755, AMD EPYC 9R45, Intel Xeon, Intel Xeon 6975P-C).", "search of the reaction's routes with the learned potential PET-MAD (243 atoms): 548 s on 16 vCPUs (Intel Xeon).", "r²SCAN elastic band in our DFT code (243 atoms): 2,519 s on 32 vCPUs (Intel Xeon).", "HSE06 relaxation in our DFT code (242 atoms): 32 s on one H200.", "HSE06 single point with a search for lower states in our DFT code (242 atoms): 48 s on one H200.", "HSE06 relaxation of a reaction's end in our DFT code, 3 runs (241 to 243 atoms): 386 to 1,518 s each on 32 vCPUs (AMD EPYC, Intel Xeon).", "HSE06 elastic band in our DFT code (243 atoms): 9,186 s on 60 vCPUs (Intel Xeon).", "HSE06 single point with a search for lower states in our DFT code, 4 runs (243 atoms): 46 to 101 s each on one H100.", "HSE06 single point with a search for lower states in our DFT code (241 atoms): 2,234 s on 32 vCPUs (AMD EPYC).", "HISS single point with a search for lower states in our DFT code, 4 runs (243 atoms): 62 to 115 s each on one H100.", "HISS single point with a search for lower states in our DFT code (242 atoms): 74 s on one H200.", "HISS single point with a search for lower states in our DFT code (241 atoms): 2,384 s on 32 vCPUs (Intel Xeon).", "r²SCAN displacements of hydrogen in our DFT code, 3 runs (243 atoms): 812 to 1,081 s each on 16 vCPUs (AMD EPYC 9755, Intel Xeon)."]}